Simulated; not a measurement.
{"title": "On fluorinated α-Al₂O₃(0001), with 15.3 F per nm², one Al atom takes 1 CF₃COO in exchange for the surface's halide", "sort": "ligand exchange", "process": "A model of a step in thermal atomic layer etching. Materials and reagents are varied systematically, so this pair needn't be a known or workable etch.", "surface": "fluorinated α-Al₂O₃(0001), with 15.3 F per nm². The reacting atom is one of the top Al atoms, chosen for its bonds to F. It starts with 3 O and 3 F as neighbours, of which no F is terminal.", "notation": "Each energy is that of its equation's right side less the left, so it's negative where energy is released. What isn't in square brackets is a gas.", "series": [{"series": "On fluorides and fluorinated surfaces, a metal atom takes 1 CF₃COO in exchange for the surface's halide", "what_changes": "the surface", "here": "fluorinated α-Al₂O₃(0001), with 15.3 F per nm²"}, {"series": "On fluorinated α-Al₂O₃(0001), with 15.3 F per nm², one Al atom takes 1 of an anionic ligand in exchange for the surface's halide", "what_changes": "the ligand", "here": "CF₃COO"}, {"series": "On fluorinated α-Al₂O₃(0001), with 15.3 F per nm², one Al atom takes one CF₃COO after another", "what_changes": "their number", "here": 1}], "method": {"slab": "The slab was cut from the bulk crystal, with 4 Al–O₃–Al layers, of which the lowest is held. Each outer Al and its three O were replaced by three F. Its back has the same ending, which is held too. For this record DFT relaxed all but the 28 held atoms of the slab's 126 (Al₄₂O₄₂F₄₂), in a periodic cell of 12.58 by 12.58 Å at 120° (1.37 nm²) that is 25 Å high.", "dft": "Plane-wave PAW DFT in our DFT code, with a cutoff of 570 eV (around which the plane waves fade out), the Γ point alone, Gaussian smearing of 0.02 eV and a dipole correction. Each gas is one molecule in a box, at the same cutoff. Structures were converged on r²SCAN+rVV10's own forces, to 0.03 eV/Å unless a doubt says otherwise, by our optimiser, in which a learned potential only chooses the next point. Each energy is then a single point with a search for lower electronic states, magnetic ones included. The values in HSE06-D3(BJ), rev-vdW-DF2, RPBE and ωB97M-V are such single points on r²SCAN+rVV10's structures, and not those methods' own minima or saddles. RPBE has no dispersion term, so can put a state that dispersion binds, as it does a large adsorbed molecule, far too high.", "search": "Each changed surface was searched with the potential PET-MAD-S 1.6, learned from r²SCAN without spin, with D3(BJ) added, in 144 to 480 relaxations from random starts, short hot dynamics, ligands placed anew and hops of anions. Only forms in which every ligand is whole and bonded to the reacting atom, and no other metal atom has moved by over 1.6 Å, were counted. Those counts include a deeper search, from new starts and with more moves of anions, for the surface without its Al atom and 3 F. The vacancy was also searched without the limit on moves, which gained 0.1 eV at most. Molecules' shapes and spins were searched with the learned potential OrbMol-v2. DFT relaxed the lowest one or few of each, and its own lowest is given. A lower form may exist."}, "known_errors": ["This sort missed our check against the temperatures at which chlorosilanes and TiCl₄ begin to etch fluoride powders, which tests only an order. Over 17 cases, the energy of an atom's whole removal from one flat face in r²SCAN+rVV10 put 28 of 38 like pairs (74%) in the measured order, where the mark was 75% and chance gives 50%. Those cases rest on seven slabs, and no other ligand or sort of surface was tested.", "A search with twice the effort and another seed led DFT to a form of one of the changed surfaces over 0.1 eV lower in 11 of 46 repeated cases (by up to 1.33 eV). Those repeats were made without any deeper search. On halides, slabs with 1.5 to 2.1 times the atoms changed 12 cases' energies by 0.076 eV on average (2.1% of their mean size), and by at most 0.22. VASP, on the same structures and where it found the same total moments, changed 26 cases' energies by 0.035 eV on average (1.3% of their mean size), and by at most 0.18. A finer k-mesh changed 24 cases' energies by 0.007 eV on average (0.2% of their mean size), and by at most 0.08.", "With two or more ligands on the atom, one search alone can miss a far lower form. ", "Molecules and crystals passed our check of the changes between like cases, against measured or tabulated enthalpies, which include the vibrations that these energies lack. r²SCAN+rVV10's mean errors, with their shares of the enthalpies' mean size, were 0.17 eV (5%) for 19 sublimations of halides, 0.10 eV (9%) for 13 gaseous dimers and adducts, 0.31 eV (33%) for 9 gas reactions that each exchange two to four F for Cl (half of it from InF₃ alone) and 0.33 eV (35%) for 4 reactions that form gaseous acetylacetonates. In the first two groups its values mostly lie above the enthalpies. On r²SCAN+rVV10's structures the four shares were 4, 8, 50 and 52% in HSE06-D3(BJ); 11, 10, 39 and 46% in rev-vdW-DF2; 43, 42, 41 and 53% in RPBE; 4, 5, 35 and 24% in ωB97M-V.", "Energies are electronic ones, extrapolated to no smearing, with no zero-point, thermal or entropy terms and no spin–orbit coupling. They hold for this slab and coverage, and the slab's size wasn't varied for this case.", "These are differences between minima. No barrier was calculated, nor any decomposition of the ligands, and each gas is the one written molecule, though some would condense or form larger ones."], "doubts": ["Its metal atoms are sixfold, under a closed layer of bridging F, so it's probably far less reactive than a rough fluorinated surface."], "values": [{"quantity": "energy to take up the last ligand from its acid", "definition": "[the starting surface] + CF₃COOH → [the surface with 1 CF₃COO on its Al atom and 1 F fewer] + HF", "eV": {"r²SCAN+rVV10": 0.84, "HSE06-D3(BJ)": 0.81, "rev-vdW-DF2": 0.87, "RPBE": 1.44, "ωB97M-V": 0.74}, "agreement": "The 4 methods with dispersion agree on the sign, and span 0.13 eV, or 15% of r²SCAN+rVV10's value. RPBE, without dispersion, has the same sign as r²SCAN+rVV10."}, {"quantity": "energy for the atom to leave with its ligands", "definition": "[the surface with 1 CF₃COO on its Al atom and 1 F fewer] → [the surface without its Al atom and 3 F] + AlF₂(CF₃COO)", "eV": {"r²SCAN+rVV10": 3.78, "HSE06-D3(BJ)": 3.57, "rev-vdW-DF2": 2.98, "RPBE": 0.93, "ωB97M-V": 3.72}, "agreement": "The 4 methods with dispersion agree on the sign, and span 0.80 eV, or 21% of r²SCAN+rVV10's value. RPBE, without dispersion, has the same sign as r²SCAN+rVV10."}, {"quantity": "energy for the atom to leave as its plain halide", "definition": "[the starting surface] → [the surface without its Al atom and 3 F] + AlF₃", "eV": {"r²SCAN+rVV10": 4.86, "HSE06-D3(BJ)": 4.6, "rev-vdW-DF2": 4.01, "RPBE": 2.45, "ωB97M-V": 4.67}, "agreement": "The 4 methods with dispersion agree on the sign, and span 0.85 eV, or 17% of r²SCAN+rVV10's value. RPBE, without dispersion, has the same sign as r²SCAN+rVV10."}, {"quantity": "energy of the whole removal from this site", "definition": "[the starting surface] + CF₃COOH → [the surface without its Al atom and 3 F] + AlF₂(CF₃COO) + HF", "eV": {"r²SCAN+rVV10": 4.62, "HSE06-D3(BJ)": 4.37, "rev-vdW-DF2": 3.85, "RPBE": 2.37, "ωB97M-V": 4.46}, "agreement": "The 4 methods with dispersion agree on the sign, and span 0.77 eV, or 17% of r²SCAN+rVV10's value. RPBE, without dispersion, has the same sign as r²SCAN+rVV10."}], "states": {"about": "All of these are r²SCAN+rVV10's, unless a key names another method. An atom's number is its place in the cell, and a bonded neighbour is any atom within about 1.3 times the sum of the covalent radii. A slab's gap and edges are those of the whole thin slab at its k-points, surface states and underside included, so they aren't the material's own. Where a molecule has no bound empty level, its LUMO is a state of its box. The dipole is the whole cell's, and is positive where its positive end is on top. Numbers differ from state to state. Positions are those of the reacting atom, its ligands and their bonded neighbours, or of the atoms around a vacancy, with the vacuum along +z.", "each": [{"state": "the starting surface", "formula": "Al₄₂O₄₂F₄₂", "bonded_neighbours_Å": {"Al104": "F113 1.76, F116 1.76, F120 1.76, O79 1.92, O74 1.92, O73 1.92"}, "bonds_that_tie_it_to_the_surface_Å": {"Al104": [1.76, 1.76, 1.76, 1.92, 1.92, 1.92]}, "bader_charges_e": {"Al104": 2.62}, "gap_eV": {"r²SCAN+rVV10": 7.71, "HSE06-D3(BJ)": 8.7}, "band_edges_from_the_vacuum_eV": {"r²SCAN+rVV10": {"highest_filled": -9.32, "lowest_empty": -1.61}, "HSE06-D3(BJ)": {"highest_filled": -10.19, "lowest_empty": -1.5}}, "dipole_e_Å": -0.04, "positions_Å": "O73 1.11 0.96 10.24; O74 0.28 -1.44 10.24; O79 -1.39 0.48 10.24; Al104 0.00 0.00 11.48; F113 1.52 -0.31 12.31; F116 -1.03 -1.15 12.31; F120 -0.49 1.47 12.31"}, {"state": "the surface with 1 CF₃COO on its Al atom and 1 F fewer", "formula": "Al₄₂C₂O₄₄F₄₄", "other_starts_relaxed_by_dft_lie_higher_by_eV": [0.02, 0.15], "bonded_neighbours_Å": {"Al104": "F113 1.76, F119 1.76, O126 1.83, O74 1.92, O73 1.92, O79 1.93"}, "bonds_that_tie_it_to_the_surface_Å": {"Al104": [1.76, 1.76, 1.92, 1.92, 1.93]}, "ligands'_bonds_to_metal_atoms_Å": ["CF₃COO: O126–Al96 1.98, O126–Al104 1.83"], "rise_from_its_starting_place_Å": 0.02, "bader_charges_e": {"Al104": 2.62, "O126": -1.43, "O132": -1.14, "sum over the ligands": -0.87}, "gap_eV": {"r²SCAN+rVV10": 5.44, "HSE06-D3(BJ)": 6.96}, "band_edges_from_the_vacuum_eV": {"r²SCAN+rVV10": {"highest_filled": -8.33, "lowest_empty": -2.89}, "HSE06-D3(BJ)": {"highest_filled": -9.32, "lowest_empty": -2.36}}, "dipole_e_Å": -0.18, "positions_Å": "O73 1.12 0.96 10.23; O74 0.27 -1.44 10.28; O79 -1.38 0.47 10.26; Al96 -0.90 -2.61 11.18; Al104 0.03 0.02 11.50; F113 1.56 -0.30 12.29; F119 -0.46 1.52 12.28; O126 -0.97 -1.14 12.50; C127 -1.26 -1.26 13.83; C128 -0.12 -0.83 14.78; F129 0.94 -1.63 14.62; F130 -0.53 -0.92 16.04; F131 0.27 0.43 14.56; O132 -2.26 -1.72 14.26"}, {"state": "CF₃COOH", "formula": "C₂HO₂F₃", "bonded_neighbours_Å": {"H1": "O2 0.97"}, "bader_charges_e": {"H1": 0.61, "O8": -1.18}}, {"state": "HF", "formula": "HF", "bonded_neighbours_Å": {"H1": "F2 0.92"}, "bader_charges_e": {"H1": 0.72, "F2": -0.72}}, {"state": "the surface without its Al atom and 3 F", "formula": "Al₄₁O₄₂F₃₉", "bonded_neighbours_Å": {"O74": "Al96 1.75, Al70 1.79, Al62 1.88", "O79": "Al92 1.75, Al69 1.79, Al62 1.88", "O73": "Al95 1.75, Al67 1.79, Al62 1.88", "Al96": "O74 1.75, O78 1.82, O83 1.86, F112 1.85, F118 1.86", "Al92": "O79 1.75, O76 1.82, O82 1.86, F106 1.85, F116 1.86", "Al95": "O73 1.75, O81 1.82, O88 1.86, F115 1.85, F111 1.86", "F116": "Al103 1.78, Al92 1.86", "F111": "Al99 1.78, Al95 1.86"}, "gap_eV": {"r²SCAN+rVV10": 6.72, "HSE06-D3(BJ)": 7.78}, "dipole_e_Å": 0.28, "positions_Å": "O73 7.45 11.89 10.23; O74 6.58 9.39 10.23; O79 4.84 11.39 10.23; Al92 4.46 12.93 10.98; Al95 8.96 11.46 10.98; Al96 5.44 8.29 10.98; F111 8.82 12.80 12.26; F116 3.37 12.13 12.26"}, {"state": "AlF₂(CF₃COO)", "formula": "AlC₂O₂F₅", "bonded_neighbours_Å": {"Al1": "F2 1.63, F3 1.63, O10 1.89, O4 1.89, C5 2.19"}, "bader_charges_e": {"Al1": 2.59, "F2": -0.87, "F3": -0.87, "O4": -1.29, "O10": -1.3}, "homo_lumo_gap_eV": {"r²SCAN+rVV10": 6.34, "HSE06-D3(BJ)": 7.75}, "positions_Å": "Al1 7.69 8.94 8.23; F2 6.38 8.87 7.25; F3 7.65 9.66 9.69; O4 9.30 9.24 7.29; C5 9.56 8.03 7.55; C6 10.87 7.37 7.08; F7 11.62 8.23 6.40; F8 10.59 6.33 6.31; F9 11.55 6.95 8.15; O10 8.72 7.36 8.20"}, {"state": "AlF₃", "formula": "AlF₃", "bonded_neighbours_Å": {"Al1": "F4 1.63, F3 1.63, F2 1.63"}, "bader_charges_e": {"Al1": 2.6, "F4": -0.87}}]}, "run_times": ["r²SCAN+rVV10 relaxation in our DFT code, with the learned potential PET-MAD choosing the steps, 6 runs (122 to 132 atoms): 31 to 329 s each on 16 vCPUs (AMD EPYC, Intel Xeon).", "r²SCAN+rVV10 single point in our DFT code, with a search for lower electronic states, 6 runs (122 to 132 atoms): 44 to 128 s each on 16 vCPUs (AMD EPYC, AMD EPYC 9755, Intel Xeon, Intel Xeon 6975P-C).", "search for low forms with the learned potential PET-MAD and D3(BJ), 5 runs (122 to 132 atoms): 1,474 to 4,270 s each on 16 vCPUs (AMD EPYC, Intel Xeon).", "search for low forms with the learned potential PET-MAD and D3(BJ) (126 atoms): 1,660 s on 32 vCPUs (Intel Xeon).", "rev-vdW-DF2 single point in our DFT code, with a search for lower electronic states, 4 runs (122 to 132 atoms): 33 to 85 s each on 16 vCPUs (AMD EPYC, Intel Xeon).", "RPBE single point in our DFT code, with a search for lower electronic states, 4 runs (122 to 132 atoms): 27 to 46 s each on 16 vCPUs (AMD EPYC, AMD EPYC 9755).", "HSE06-D3(BJ) single point in our DFT code, with a search for lower electronic states, 3 runs (122 to 126 atoms): 11 to 13 s each on one H200.", "ωB97M-V single point in our DFT code, with a search for lower electronic states, 3 runs (122 to 126 atoms): 25 to 26 s each on one H200.", "HSE06-D3(BJ) single point in our DFT code, with a search for lower electronic states (132 atoms): 14 s on one H100.", "ωB97M-V single point in our DFT code, with a search for lower electronic states (132 atoms): 32 s on one H100.", "search for a molecule's low forms with the learned potential OrbMol-v2, 4 runs (2 to 10 atoms): 16 to 25 s each on 8 vCPUs (AMD EPYC).", "r²SCAN+rVV10 relaxation of a molecule in our DFT code, with the learned potential OrbMol-v2 choosing the steps, 4 runs (2 to 10 atoms): 12 to 46 s each on 16 vCPUs (AMD EPYC, Intel Xeon).", "r²SCAN+rVV10 single point of a molecule in our DFT code, with a search for lower electronic states, 4 runs (2 to 10 atoms): 29 to 45 s each on 8 vCPUs (AMD EPYC).", "rev-vdW-DF2 single point of a molecule in our DFT code, with a search for lower electronic states, 4 runs (2 to 10 atoms): 18 to 60 s each on 8 vCPUs (AMD EPYC, Intel Xeon).", "RPBE single point of a molecule in our DFT code, with a search for lower electronic states, 4 runs (2 to 10 atoms): 9 to 91 s each on 8 vCPUs (AMD EPYC, Intel Xeon).", "HSE06-D3(BJ) single point of a molecule in our DFT code, with a search for lower electronic states (8 atoms): 15 s on one H200.", "ωB97M-V single point of a molecule in our DFT code, with a search for lower electronic states (8 atoms): 19 s on one H200.", "HSE06-D3(BJ) single point of a molecule in our DFT code, with a search for lower electronic states, 2 runs (2 to 4 atoms): 19 to 20 s each on 8 vCPUs (AMD EPYC).", "ωB97M-V single point of a molecule in our DFT code, with a search for lower electronic states, 2 runs (2 to 4 atoms): 63 to 66 s each on 8 vCPUs (AMD EPYC).", "HSE06-D3(BJ) single point of a molecule in our DFT code, with a search for lower electronic states (10 atoms): 50 s on 16 vCPUs (Intel Xeon 6975P-C).", "ωB97M-V single point of a molecule in our DFT code, with a search for lower electronic states (10 atoms): 99 s on 16 vCPUs (Intel Xeon)."]}